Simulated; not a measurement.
{"step": "Al(N(CH3)2)2(Me-amd)* → Al(N(CH3)2)2* + Me-amd*", "abbreviations": {"Me-amd": "N,N'-dimethylacetamidinate, C4H9N2"}, "face": "RhAl(110)", "about": "Part of a network of reactions for the thermal atomic layer deposition of RhAl on itself. The slab was cut from the crystal at rev-vdW-DF2's lattice (a = 2.990 Å), and is 6.4 Å thick, with its lowest 50% of atoms held and Al and Rh outermost. In rev-vdW-DF2 it had the lowest surface energy of 8 endings of 5 low-index faces that aren't polar, each in its smallest cell, at chemical potentials midway between those of the film's equilibria with its two neighbouring solids. In rev-vdW-DF2's tests of this slab with Cl, CO and an adatom, a finer k-mesh than the energies' moved an energy of adsorption by up to 0.04 eV (2.3%), a wider cell (where the site was the same) by 0.009 eV (0.5%), and more held layers by 0.06 eV (3.7%), where the percentages are of those energies' mean size.", "method": "Plane-wave PAW DFT in our DFT code. rev-vdW-DF2 made the structures and vibrations, from starts that learned potentials proposed, and r²SCAN+rVV10, optB88-vdW and RPBE are single points on those structures. optB88-vdW is close kin to rev-vdW-DF2, so their agreement shows little, and RPBE has no dispersion, so it binds large fragments too weakly. A star marks what is adsorbed. Each fragment is alone in its cell on a clean face, where a film that grows is crowded and rough. Energies are electronic, with no zero-point energy unless they say so. The slab is Al56Rh56, with its lowest 56 atoms held, in a cell of 1.77 nm² by 25 Å, with a dipole correction. Its k-mesh is 2×2 shifted for structures and 2×2 shifted for energies, which are extrapolated from a Gaussian smearing of 0.2 eV. Each energy had a search for lower electronic states. rev-vdW-DF2's also tested for a magnet, and the other methods have spin only where it found one. Wavenumbers are with the slab held still, so by the reduced mass the stretch of a bond to one of its atoms is too low, by up to about half where that atom is much the lighter. Reactants and products are each at their lowest found, and apart, from runs that aren't among those timed here. Free molecules and solids were relaxed in rev-vdW-DF2 too, in cells and meshes of their own, and each method has one cutoff for them and the slab. Atoms count as bonded within 1.22 times the sum of their covalent radii plus 0.1 Å, and hollows of different stacking aren't told apart.", "search": "The learned potential PET-MAD began 32 scans, and refined the lowest, which it also tried at 24 other places. Another learned potential climbed from 32 copies of the lowest tops. A second search began from a low pose of Al(N(CH3)2)2(Me-amd)* that DFT had relaxed, and DFT also tried pulling that apart. DFT tried 4 of the lowest paths, and a lower one may exist. Moves between sites and conformers are taken to be faster than the step. One calculator jumped between all these structures, which is the likely cause of any warning on its trajectory's energy.", "known_errors": ["Against 15 barriers of small molecules on Ru, Rh, Ir and NiAl, derived from measurements (three are those of functionals that match molecular beams, one of them RPBE), the mean absolute error was 0.41 eV (46% of the mean size) in rev-vdW-DF2, 0.50 (55%) in r²SCAN+rVV10, 0.35 (39%) in optB88-vdW and 0.16 (18%) in RPBE. On average rev-vdW-DF2 put the 7 from the gas 0.56 eV (77%) too low, the 5 splittings on the surface 0.29 eV (31%) too low and the 3 recombinations 0.28 eV (22%) too high. In rev-vdW-DF2, 29 differences between them of over 0.2 eV (0.87 on average) were 58% off, and 86% had the right sign. So rev-vdW-DF2 missed our pass mark (0.2 eV and 25%, with differences under 50% off and 85% right in sign). RPBE met it. Trends between faces are barely tested. No measured case had a halogen, a precursor or a large ligand, or was on Mo or a silicide.", "In all 26 whole reactions that were checked against tabulated enthalpies (of metal halides, carbonyls and RuO₄), all four methods put the way from the gaseous precursor to the film too far uphill, by a mean 1.6 to 1.9 eV a molecule (47% to 57% of the mean size). Their spread doesn't show this error, and how it's shared among the steps is unknown.", "A random 162 steps were searched again on PET-MAD alone, about three times as hard and from another seed. In rev-vdW-DF2 its top was over 0.1 eV lower (about 14% of a typical barrier) in 24, and that much higher in 11. Only 10 of the lower ones were converged saddles that lead to the products, and those were at most 0.5 eV lower.", "As a test of the program alone, VASP made r²SCAN+rVV10 single points on the same structures for 1099 steps of smaller fragments without spin. Its barriers differed from our DFT code's by a mean 0.004 eV (0.6% of their mean size), and by at most 0.03."], "outcome": "The top is a saddle that was converged on DFT's forces, with a negative curvature along its mode. DFT relaxations from its two sides gave the structures before and after it. Those could stop at 0.05 eV/Å, so either may be a shelf and no true minimum.", "top_above_the_reactants_eV": {"rev-vdW-DF2": 0.41, "r²SCAN+rVV10": 0.44, "optB88-vdW": 0.45, "RPBE": 0.47, "range": "0.06 eV, 14% of their mean size (0.04 eV without RPBE)"}, "top_above_the_free_molecule_eV": {"rev-vdW-DF2": -2.15, "r²SCAN+rVV10": -2.42, "optB88-vdW": -2.27, "RPBE": 0.33, "range": "2.75 eV, 153% of their mean size (0.27 eV without RPBE)", "signs": "differ, but only by RPBE's"}, "reaction_energy_eV": {"rev-vdW-DF2": -0.1, "r²SCAN+rVV10": -0.03, "optB88-vdW": 0.0, "RPBE": -0.32, "range": "0.32 eV, 284% of their mean size (0.10 eV without RPBE)", "signs": "too near zero to tell"}, "rates": {"about": "By transition-state theory, at kT/h over the highest in free energy of the top and the two sides, with no tunnelling, diffusion or count of equivalent paths. Where two fragments meet, a constant is per site, and is to be multiplied by both coverages. The adsorbate's atoms vibrate harmonically on a rigid slab, with imaginary modes and those under 50 cm⁻¹ raised to that, which understates the entropy of what is loosely bound.", "°C": [200, 300, 400], "forward": {"rev-vdW-DF2_zero_point_change_to_the_top_eV": -0.06, "rev-vdW-DF2_prefactor_over_the_top_at_300_°C_per_s": "3.0e+13", "log10_rate_constant_per_s": {"rev-vdW-DF2": [9.7, 10.4, 11.0], "r²SCAN+rVV10": [9.3, 10.1, 10.7], "optB88-vdW": [9.3, 10.1, 10.7], "RPBE": [9.1, 9.9, 10.5], "range": [0.6, 0.5, 0.5], "range_without_RPBE": [0.4, 0.3, 0.3]}}, "backward": {"rev-vdW-DF2_zero_point_change_to_the_top_eV": -0.03, "rev-vdW-DF2_prefactor_over_the_top_at_300_°C_per_s": "1.1e+12", "log10_rate_constant_per_s": {"rev-vdW-DF2": [7.0, 7.8, 8.5], "r²SCAN+rVV10": [7.4, 8.2, 8.8], "optB88-vdW": [7.6, 8.4, 8.9], "RPBE": [4.0, 5.4, 6.4], "range": [3.6, 3.0, 2.5], "range_without_RPBE": [0.6, 0.6, 0.4]}}, "from_the_gas": {"about": "Of an ideal gas that is trapped at every collision, and then either leaves or takes this step, on 15 sites a nm².", "collisions_per_site_and_s_at_10_Pa": [5700.0, 5200.0, 4800.0], "log10_chance_per_collision": {"rev-vdW-DF2": [0.0, 0.0, 0.0], "r²SCAN+rVV10": [0.0, 0.0, 0.0], "optB88-vdW": [0.0, 0.0, 0.0], "RPBE": [-13.3, -12.6, -12.0], "range": [13.3, 12.6, 12.0], "range_without_RPBE": [0.0, 0.0, 0.0]}}}, "in_rev-vdW-DF2": {"apart": {"Al(N(CH3)2)2(Me-amd)*": "Al to 2 Al and 1 Rh; N to 1 Al (×3)", "Al(N(CH3)2)2*": "Al to 2 Al and 2 Rh; N to 1 Al (×2)", "Me-amd*": "N to 1 Al; N to 1 Rh"}, "along_the_path": {"before": {"eV_against_the_top_on_the_structures_mesh": -0.01, "parting_Al1–N24_Å": 2.17, "bonded": "Al to 2 Al and 1 Rh; N to 1 Al (×3)"}, "top": {"eV_against_the_top_on_the_structures_mesh": 0.0, "parting_Al1–N24_Å": 2.36, "bonded": "Al to 1 Al and 1 Rh; N to 1 Al (×3)"}, "after": {"eV_against_the_top_on_the_structures_mesh": -0.16, "parting_Al1–N24_Å": 3.34, "bonded": "Al to 2 Al and 1 Rh; N to 1 Al (×2); N to 1 Al and 1 Rh"}}, "at_the_top": {"bonds_to_the_slab_Å": {"Al1–Rh(s)": [2.37], "Al1–Al(s)": [2.92], "N6–Al(s)": [2.09], "N24–Al(s)": [2.06], "N30–Al(s)": [2.09]}, "own_bonds_Å": {"Al1–N6": 1.98, "C2–N6": 1.48, "N6–C7": 1.48, "Al1–N15": 1.82, "C11–N15": 1.45, "N15–C16": 1.45, "Al1–N24": 2.36, "C20–N24": 1.48, "N24–C25": 1.36, "C25–C26": 1.5, "C25–N30": 1.34, "N30–C31": 1.47}, "bader_charge_e": -0.4, "bader_charges_e": {"Al1": 2.21, "C2": 0.29, "N6": -1.47, "C7": 0.29, "C11": 0.35, "N15": -1.39, "C16": 0.36, "C20": 0.3, "N24": -1.4, "C25": 0.96, "C26": 0.02, "N30": -1.27, "C31": 0.3}, "work_function_eV": {"clean": 5.02, "with_it": 3.9}, "d_band_centre_of_the_bonded_atoms_when_clean_eV": -1.62, "largest_move_of_a_slab_atom_Å": 0.4, "wavenumbers_cm-1": "75i 52 65 73 89 93 96 114 128 135 147 174 182 192 194 198 217 220 232 255 264 272 275 293 297 327 342 364 373 382 436 443 491 514 535 582 609 787 876 930 966 989 1012 1019 1053 1067 1074 1077 1080 1091 1091 1112 1118 1123 1135 1156 1200 1244 1327 1338 1360 1378 1379 1388 1397 1400 1404 1410 1413 1416 1418 1423 1428 1430 1434 1445 1450 1451 1454 1462 1471 2751 2814 2831 2838 2851 2875 2886 2899 2909 2930 2932 2945 2958 2958 2960 2979 2983 2988 2989 3009 3089", "structure_Å": "Al1 0.00 0.00 2.13; C2 1.23 2.62 3.02; H3 1.34 2.35 4.09; H4 2.14 2.33 2.47; H5 1.13 3.72 2.95; N6 0.04 1.96 2.44; C7 -1.16 2.41 3.17; H8 -1.06 2.21 4.25; H9 -1.30 3.50 3.02; H10 -2.06 1.90 2.80; C11 -1.95 -1.65 3.52; H12 -2.19 -1.94 2.48; H13 -2.86 -1.18 3.95; H14 -1.79 -2.59 4.09; N15 -0.81 -0.77 3.57; C16 -0.49 -0.39 4.93; H17 -0.23 -1.27 5.56; H18 -1.35 0.12 5.44; H19 0.37 0.30 4.97; C20 3.05 -0.42 3.01; H21 2.68 -0.10 3.99; H22 3.31 0.49 2.44; H23 3.98 -0.99 3.14; N24 2.05 -1.16 2.22; C25 1.64 -2.37 2.71; C26 2.00 -2.81 4.10; H27 1.11 -3.14 4.65; H28 2.48 -2.01 4.68; H29 2.70 -3.66 4.05; N30 0.91 -3.18 1.93; C31 0.43 -4.41 2.58; H32 1.26 -5.06 2.91; H33 -0.24 -4.19 3.42; H34 -0.18 -5.00 1.85; Al(s) -0.14 2.34 0.40; Rh(s) -0.17 -0.21 -0.23; Al(s) 2.28 -1.04 0.18; Al(s) -0.08 -2.73 0.14"}}, "notes": ["Whatever has over nine atoms other than H is in a wider cell than the rest. Each energy is taken against its own cell's clean slab.", "No barrier was sought between the gas and its adsorbed state."], "run_times": ["a search for a fragment's poses with the learned potential PET-MAD (146 atoms): 1,184 s on 16 vCPUs (AMD EPYC).", "a search for a step's saddles with the learned potential PET-MAD, 2 runs (146 atoms): 1,530 to 2,733 s each on 16 vCPUs (AMD EPYC).", "rev-vdW-DF2 search for a saddle and its ends in our DFT code, with the learned potential PET-MAD choosing the steps, 4 runs (146 atoms): 1,031 to 3,720 s each on 16 vCPUs (AMD EPYC, Intel Xeon).", "rev-vdW-DF2 relaxation of a slab in our DFT code (112 atoms): 67 s on 16 vCPUs (AMD EPYC).", "rev-vdW-DF2 single point on a slab in our DFT code, with a search for lower electronic states, 3 runs (112 to 146 atoms): 44 to 553 s each on 16 vCPUs (AMD EPYC, Intel Xeon).", "r²SCAN+rVV10 single point on a slab in our DFT code, with a search for lower electronic states, 2 runs (112 to 146 atoms): 203 to 207 s each on 16 vCPUs (AMD EPYC).", "optB88-vdW single point on a slab in our DFT code, with a search for lower electronic states, 2 runs (112 to 146 atoms): 58 to 94 s each on 16 vCPUs (AMD EPYC, Intel Xeon).", "RPBE single point on a slab in our DFT code, with a search for lower electronic states, 2 runs (112 to 146 atoms): 45 to 138 s each on 16 vCPUs (AMD EPYC, Intel Xeon).", "searches for saddles and their ends with a learned potential, and not DFT (146 atoms): 48 s on one shared H100.", "rev-vdW-DF2 force constants of an adsorbate by finite differences in our DFT code, 6 runs (146 atoms): 769 to 3,274 s each on 16 vCPUs (AMD EPYC, Intel Xeon)."]}